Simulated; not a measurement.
{"formula": "BaAu4Zn6", "space_group": "P-6m2", "property": "Mössbauer parameters", "of": {"nucleus": "197Au"}, "method": {"name": "r²SCAN", "program": "dft", "known_error": "Those of linear gold(I) were 11 to 38% too small, and those of square-planar gold(III) up to 1.9 mm/s off, most of all where the measured one is near zero."}, "notes": ["Spin–orbit coupling is left out, which can move the gradients at and beside Au. In our tests it moved some heavy elements' by next to nothing, and Bi's in Bi₂Se₃ by over half.", "The line was fitted to shifts from −1.47 to +2.45 mm/s, so one outside that range may be further off."], "caution": "Some of these results are doubtful; see the notes after them.", "values": {"sites": {"Au1": {"isomer_shift_mm_per_s": null, "quadrupole_splitting_mm_per_s": -1.39, "Vzz_1e21_V_per_m2": -13.1, "asymmetry": 0, "Vzz_axis": "along c"}, "Au2": {"isomer_shift_mm_per_s": null, "quadrupole_splitting_mm_per_s": -0.42, "Vzz_1e21_V_per_m2": -3.68, "asymmetry": 0.71, "Vzz_axis": "at right angles to c"}}}, "structure": {"cell": {"a": 7.378, "c": 4.359}, "sites": [["Ba", "1a", 0, 0, 0], ["Au", "1c", "1/3", "2/3", 0], ["Au", "3k", 0.7986, 0.2014, 0.5], ["Zn", "3j", 0.5398, 0.4602, 0], ["Zn", "3k", 0.2099, 0.7901, 0.5]], "relaxed_in": "r²SCAN", "starting_structure": "a calculated one from the Alexandria database"}, "ground_state": {"method": "r²SCAN", "program": "dft", "energy_above_hull_meV_per_atom": 45, "magnetic_order": "none"}, "notes_on_the_results": {"notes": ["The parameters are for atoms at rest. Velocities are for the γ ray of 77.3 keV. The splitting has the sign of eQVzz, for the ground level's tabulated quadrupole moment Q of +547 mb (Stone, IAEA, INDC(NDS)-0833, 2021). A site's number counts its element's sites in the structure's order.", "At Au1 the isomer shift comes out as +4.48 mm/s.", "At Au1, a coarser mesh of k-points changes the quadrupole splitting by 0.19 mm/s.", "At Au2 the isomer shift comes out as +4.50 mm/s.", "At Au2, a coarser mesh of k-points changes the quadrupole splitting by 0.06 mm/s.", "By Löwdin's projections in the DFT code, Au1's d orbitals hold 9.76 electrons, and dxy + dx²−y² − (dxz + dyz)/2 − dz² is +0.01, with z along the axis of Vzz; Au2's d orbitals hold 9.75 electrons, and dxy + dx²−y² − (dxz + dyz)/2 − dz² is 0.00, with z along the axis of Vzz. These counts move charge from anions to cations, so they compare only between sites with like neighbours, and to about 0.03 electron. A positive imbalance makes Vzz more positive, but uneven p orbitals, which aren't counted, often outweigh it.", "The isomer shift is against a source in Pt, from the density at the nucleus by a straight line that is fitted to the measured shifts of 12 sites. It misses those by nearly a fifth of their range, so the shift isn't given as a value."]}, "run_times": {"this_property": ["r²SCAN single point with electric field gradients (11 atoms, 1,215 k-points): 46 s on 4 vCPUs (Intel Xeon).", "r²SCAN single point with electric field gradients on a coarser k-mesh as a check (11 atoms, 588 k-points): 53 s on 4 vCPUs (Intel Xeon).", "r²SCAN single point (11 atoms, 588 k-points): 53 s on 4 vCPUs (AMD EPYC).", "Together these used 10 vCPU-minutes."]}}